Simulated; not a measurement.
{"formula": "RuP3", "space_group": "P-1", "property": "Seebeck coefficient against doping and temperature", "of": {"carriers": "holes"}, "method": {"name": "Boltzmann equation at a constant relaxation time, on r²SCAN's bands with spin–orbit coupling", "program": "The DFT code and BoltzTraP2 26.3.1"}, "notes": ["BoltzTraP2 interpolated the bands from 477 k-points that symmetry leaves distinct, and misses further points near the edges by about 1 meV.", "Each mass is that of one parabolic band with as many holes and the same conductivity or Seebeck coefficient. Those are of the holes alone, and count the undoped crystal's own among them.", "The values without an axis are for grains of all orientations side by side. In so low a symmetry the axes are the conductivity's principal ones, which are found anew at each doping and temperature.", "While one sign of carrier conducts, the coefficient depends on how the relaxation time changes with energy, and not on its length. The second set of values has scattering in proportion to the density of states, which in doped crystals missed measurements by more, nearly always falling short, and sometimes had the wrong sign.", "Doping only moves the Fermi level in the static crystal's bands, which is crude at 10²¹ per cm³. Phonon drag and polarons are left out, and whether the crystal can be so doped or so heated isn't calculated.", "The remaining notes are on the crystal's structure and ground state.", "The gap in r²SCAN is typically 20 to 30% too narrow, by our tests."], "caution": "Some of these results are doubtful; see the notes after them.", "structure": {"cell": {"a": 5.895, "b": 5.953, "c": 8.118, "alpha": 68.66, "beta": 70.26, "gamma": 72.78}, "sites": [["Ru", "2i", 0.2232, 0.3664, 0.0437], ["Ru", "2i", 0.2726, 0.0699, 0.6278], ["P", "2i", 0.1604, 0.7815, 0.3424], ["P", "2i", 0.1774, 0.6619, 0.7658], ["P", "2i", 0.1825, 0.0519, 0.9409], ["P", "2i", 0.3068, 0.4713, 0.5521], ["P", "2i", 0.3297, 0.0814, 0.3195], ["P", "2i", 0.3476, 0.6832, 0.0855]], "relaxed_in": "r²SCAN", "starting_structure": "a calculated one from the Materials Project"}, "values": {"net_doping_per_cm3": [1e+18, 1e+19, 1e+20, 1e+21], "seebeck_coefficient_microvolt_per_K": {"300 K": [600, 404, 223, 87], "600 K": [714, 516, 321, 144], "900 K": [548, 567, 372, 184]}, "seebeck_coefficient_with_scattering_by_density_of_states_microvolt_per_K": {"300 K": [504, 308, 126, 40], "600 K": [626, 428, 236, 85], "900 K": [324, 492, 302, 128]}, "seebeck_coefficient_by_axis_microvolt_per_K": {"best conducting": {"300 K": [607, 410, 228, 78], "600 K": [705, 507, 311, 125], "900 K": [593, 548, 353, 160]}, "second": {"300 K": [578, 382, 208, 106], "600 K": [733, 535, 342, 176], "900 K": [440, 594, 403, 216]}, "third": {"300 K": [596, 398, 208, 130], "600 K": [746, 548, 357, 201], "900 K": [523, 619, 426, 240]}}, "conductivity_over_relaxation_time_1e18_per_ohm_m_s": {"300 K": [0.017, 0.17, 1.6, 11], "600 K": [0.012, 0.12, 1.1, 9.5], "900 K": [0.011, 0.093, 0.91, 8.1]}, "conductivity_over_relaxation_time_by_axis_1e18_per_ohm_m_s": {"best conducting": {"300 K": [0.036, 0.36, 3.4, 25], "600 K": [0.025, 0.25, 2.4, 20], "900 K": [0.022, 0.19, 1.8, 15]}, "second": {"300 K": [0.0098, 0.097, 0.85, 5.7], "600 K": [0.0067, 0.067, 0.66, 5.9], "900 K": [0.0081, 0.06, 0.6, 5.7]}, "third": {"300 K": [0.0046, 0.045, 0.4, 2.6], "600 K": [0.0034, 0.034, 0.33, 3.1], "900 K": [0.0042, 0.033, 0.33, 3.3]}}, "undoped_seebeck_coefficient_microvolt_per_K": {"600 K": -443, "900 K": -292}, "undoped_seebeck_coefficient_with_scattering_by_density_of_states_microvolt_per_K": {"600 K": -699, "900 K": -473}, "undoped_seebeck_coefficient_by_axis_microvolt_per_K": {"best conducting": {"600 K": -240, "900 K": -216}, "second": {"600 K": -744, "900 K": -434}, "third": {"600 K": -496, "900 K": -252}}, "undoped_conductivity_over_relaxation_time_1e18_per_ohm_m_s": {"600 K": 0.00011, "900 K": 0.0082}, "undoped_conductivity_over_relaxation_time_by_axis_1e18_per_ohm_m_s": {"best conducting": {"600 K": 0.00017, "900 K": 0.013}, "second": {"600 K": 0.00011, "900 K": 0.008}, "third": {"600 K": 4.2e-05, "900 K": 0.0034}}, "undoped_carriers_of_each_sign_per_cm3": {"600 K": 2700000000000000.0, "900 K": 2.7e+17}, "fermi_level_below_the_valence_band_top_eV": {"300 K": [-0.11, -0.05, 0.01, 0.11], "600 K": [-0.3, -0.18, -0.06, 0.09], "900 K": [-0.51, -0.33, -0.15, 0.05]}, "conductivity_mass_in_electron_masses": {"300 K": [1.7, 1.7, 1.8, 2.5], "600 K": [2.4, 2.4, 2.5, 3.0], "900 K": [3.0, 3.0, 3.1, 3.5]}, "seebeck_mass_in_electron_masses": {"300 K": [2.3, 2.3, 2.5, 3.0], "600 K": [2.8, 2.8, 2.8, 2.9], "900 K": [2.8, 2.8, 2.8, 2.8]}, "highest_power_factor_over_relaxation_time_1e10_W_per_m_K2_s": {"300 K": 9.9, "600 K": 20, "900 K": 27}, "doping_at_that_power_factor_per_cm3": {"300 K": 4e+20, "600 K": 7e+20, "900 K": 1e+21}, "seebeck_coefficient_at_that_power_factor_microvolt_per_K": {"300 K": 132, "600 K": 166, "900 K": 184}, "gap_of_these_bands_eV": 1.17}, "ground_state": {"method": "r²SCAN", "program": "dft", "energy_above_hull_meV_per_atom": 0, "magnetic_order": "none"}, "notes_on_the_results": {"notes": ["The undoped crystal's own electrons and holes change the coefficient by 10 μV/K or more up to 10¹⁸ per cm³ at 900 K, and the second set's often at heavier doping and lower temperature too. Those values hang on the gap, and on giving electrons and holes the same relaxation time. r²SCAN usually makes a gap too narrow. HSE06 gives these bands a gap of 1.91 eV.", "The bands have a gap of 1.17 eV, against a gap of 1.18 eV without spin–orbit coupling.", "Within 0.3 eV of their top, the valence bands have maxima at Γ (one valley), at the zone-boundary point k = (0.5, 0, 0.5) (one valley, 0.12 eV lower), at a point near k = (−0.03, 0.22, 0.06) (2 valleys, 0.24 eV lower), at the zone-boundary point k = (0, 0, 0.5) (one valley, 0.27 eV lower) and further off at other points. Here k is in the reciprocal axes of the conventional cell. Valleys with a barrier of under 15 meV between them count as one.", "The undoped values hang on the gap, and the coefficient above all on the assumption that electrons and holes have the same relaxation time. At 600 K they hold only for a perfect crystal, since a real one's defects can outnumber so few carriers. At 600 K the coefficient can be tens of μV/K off, since the sums count no state over 18 kT from the Fermi level. At 300 K the gap is too wide for the sums to give them.", "The highest power factor is sought among the dopings of 10¹⁷ to 10²¹ per cm³ that give the coefficient the carriers' own sign, and leave the Fermi level within 0.5 eV of the gap. At 900 K it is still rising at one of those limits."], "on_the_method": {"known_error": "In our only tests with gaps over 1 eV in r²SCAN, on three oxides and TiCoSb, whose gaps reach 2.2 eV, it fell short of all 14 measured coefficients, typically by a third."}}, "run_times": {"this_property": ["r²SCAN+SOC single point with band energies, 4 runs (16 atoms, 48 k-points): from 33 s (bands at 99 k-points) to 49 s (bands at 153 k-points) on 16 vCPUs (AMD EPYC), summing to 2.9 min.", "BoltzTraP2, band interpolation and Boltzmann transport (16 atoms, 12 bands, 477 irreducible k-points): 11 s on 4 vCPUs (AMD EPYC).", "BoltzTraP2, band interpolation and search for valleys (16 atoms, 12 bands, 477 irreducible k-points): 6 s on 4 vCPUs (AMD EPYC).", "Together these used 47 vCPU-minutes."]}}